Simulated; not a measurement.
{"property": "capture of carriers at a defect's level", "host": "silicon", "formula": "Si", "space_group": "Fd-3m", "defect": "N on a site of Si next to Sn on a site of Si", "symbol": "N_Si–Sn_Si", "level": "(+1/0)", "series": ["Capture at the levels of N_Si–Sn_Si in silicon", "Capture at the (+1/0) level of N_Si in silicon, alone and with a neighbouring defect", "Capture at the (+1/0) level of Sn_Si in silicon, alone and with a neighbouring defect"], "method": "Every value is calculated by DFT, and not measured, in our plane-wave PAW DFT code. Each is under its method's name: the screened hybrid HSE06; DD-r²SCAN, which is r²SCAN with a share of 1/ε∞ = 0.089 of unscreened exact exchange; the middle-range hybrid HISS; or plain r²SCAN, whose gap is too narrow. The cell has 216 sites, on r²SCAN's lattice, with a shifted 2×2×2 k-mesh and smooth cutoffs centred on 480 eV (HSE06 and HISS) and 510 eV (DD-r²SCAN and r²SCAN). Each charge's start came from a search of many sites, shapes and spins in r²SCAN and HSE06, on an earlier build. HSE06 relaxed those starts. To find two states that a downhill path joins, one charge's structure is then given the other charge and relaxed. Each method relaxed both states at those spins, and followed each along the line through the minima, with closed shells kept unpolarised. Lower electronic states were searched for at both minima's structures, and not at the other points. The points take a looser SCF tolerance than the default, which moved a test's energy by under 0.2 meV. Where the carrier leaves its orbital on the defect, the difference of the two curves is extended as a straight line. Levels have Kumagai and Oba's correction (Phys. Rev. B 89, 195205), and count from that method's own band edges. Cross-sections follow Alkauskas, Yan and Van de Walle (Phys. Rev. B 90, 075202), on each method's anharmonic curves. All take HSE06's electron–phonon coupling with the bands within 26 meV of the edge, uncorrected for the cell's charge, and a point charge's Sommerfeld factor at HSE06's harmonic mean mass. That analysis is by our own code. There is no spin–orbit coupling, dispersion term, vibrational entropy or narrowing of the gap by vibrations.", "lab_check": {"result": "This kind missed most of the marks that were set before it was compared with measurements. Only its levels passed. The figures are HSE06's, mostly for Si, Ge and GaN, and no gate oxide or silicon nitride was checked.", "levels": "Passed in HSE06 and DD-r²SCAN, and missed in the other two. 55 of 57 were found, and missed by 0.13 eV on average (10% of the gap), and by up to 0.67. DD-r²SCAN's missed by 0.13, HISS's by 0.18 and r²SCAN's by 0.28. Differences within a host missed by 0.14 eV, which is 90% of their mean size, though those over 0.2 eV had the right sign in 93% of pairs. The only three in oxides (Ga₂O₃ and ZnO) were all about 0.4 eV too shallow (34 to 71% of their depth). HSE06's gaps of GaN and AlN are 8% too narrow, and the other hybrids' 5 to 16% too wide. Oxides' gaps may be further off.", "relaxation_energies": "Missed. 20 were too large by 0.17 eV on average (53% of the measured mean), as an offset and not a factor, and the other hybrids' were larger still. In GaN about 0.07 eV of that comes from how the measured ones are defined. Changes within a host were good to 28%, and those over 0.1 eV had the right sign in 96% of pairs. Ten phonon energies were 37% too low, largely as they leave out the ions beyond the cell.", "light": "Missed. All 16 energies were too low, by 0.45 eV on average (17%; DD-r²SCAN's missed by 12% and HISS's by 11%) and by up to 1.3 in ZnO, though changes over 0.2 eV within a host all had the right sign. Ten widths in GaN were within 11% on average, but their order was unreliable.", "cross_sections": "Missed badly. 30 of 44 got a value. The 16 that release under three times their relaxation energy were off by a median factor of 10, and by up to 10⁵. The other 14 were off by a median factor of about 6,000, and by up to 10¹⁰ or more, nearly all too low, as were all 7 at attractive centres.", "barriers": "Missed. The cross-sections' own had a value for only 11, which missed by 0.02 eV on average, or as much as their size. Of the 16 classical barriers on the curves, 8 were under 0.1 eV, and the rest were 0.12 to 2.3 eV. So a high barrier or a small cross-section here doesn't show that the real capture is slow."}, "known_error": "A random sample, of 69 levels of 25 defects, was repeated in HSE06 in a cell about twice as large, at one k-point. In gaps over 2 eV the levels moved by 0.3% of the gap on average, the relaxation energies by 1.5% of their mean and the barriers by 5% of theirs. In narrower gaps those were 1.3%, 7% and 27%, the last mostly in a few cases. Cross-sections typically moved under twofold, but at worst by over 10⁵ (in Ge). By the later, fuller set of those repeats, about one in nine distances between the minima, and one in seven Huang–Rhys factors, moved by 10% or more. Searching 26 crossings in all coordinates changed their barriers by about 20% of their mean, and lowered 5 by over 0.1 eV. In a small cell, VASP's HSE06 repeated 172 sums of the two relaxation energies to 0.3% of their mean in the wider gaps, and to 0.5% in the narrower. In one more it ended in another electronic state, and was 55% higher. A barrier that rests on an extended curve is rough. Searching 61 defects again, with three times the random moves, found a lower state at 7 of their 183 stable charges (4%).", "definitions": "Q is the mass-weighted distance along the straight line from the higher charge's minimum (x = 0) to the lower's (x = 1). A charge's relaxation energy is its energy at the other's structure above its own minimum. Its phonon energy is from the cell's curvature along Q about that minimum, and its Huang–Rhys factor counts the phonons in its relaxation. A barrier on the curves is the least classical energy at which the two states meet, with the carrier at its band's edge. Tunnelling or a crossing off the line can make a real activation energy far lower, and a repulsive centre's field adds to it. Marcus's is (released − λ)²/4λ, for the mean relaxation energy λ, where the two are within twofold. A capture is inverted if it releases more than the final charge's relaxation energy. Light's energies are vertical ones, between the level and that band's edge. They're given where they lie in the gap and both charges keep the carrier on the defect, and don't show that it glows. A width is at half height, for a Gaussian. It takes one vibration along the line for all those in the cell, and so is narrower than they would give wherever soft and stiff ones both take part. A cross-section is for direct capture by many phonons alone, into one final structure, and is the coefficient over √(3kT/m), with the density-of-states mass. It leaves out capture through excited or hydrogen-like states, other vibrations, Auger capture and light, so a real one can be far larger. The carrier is taken to be in its band, though many oxides trap holes by themselves. A host's atom between the sites, with an empty site beside it, has sometimes just swung aside by about 1 Å, with its bonds whole. A small v is a vacancy.", "notes_with_values_in_HSE06_unless_they_name_another_method": ["Some of these results are doubtful; see the notes after them."], "band_gap_eV": {"HSE06": 1.14, "DD-r²SCAN": 1.15, "HISS": 1.42, "r²SCAN": 0.77}, "level_above_valence_band_eV": {"HSE06": 0.7, "DD-r²SCAN": 0.63, "HISS": 0.86, "r²SCAN": 0.43}, "distance_between_the_minima_u½Å": {"HSE06": 2.34, "DD-r²SCAN": 2.53, "HISS": 3.05, "r²SCAN": 2.14}, "longest_move_of_an_atom_Å": {"HSE06": 0.32, "DD-r²SCAN": 0.34, "HISS": 0.38, "r²SCAN": 0.3}, "states": [{"charge": 1, "net_spin_μB": 0, "structure_in_HSE06": "One N lies on a 4-fold site of Si, with 3 Si at 1.95 Å and 1 Sn at 2.39 Å. One Sn lies on a 4-fold site of Si, with 1 N at 2.39 Å and 3 Si at 2.57 Å. Those two atoms are 2.39 Å apart.", "relaxation_energy_eV": {"HSE06": 0.34, "DD-r²SCAN": 0.35, "HISS": 0.42, "r²SCAN": 0.28}, "phonon_energy_meV": {"HSE06": 28, "DD-r²SCAN": 26, "HISS": 26, "r²SCAN": 27}, "Huang_Rhys_factor": {"HSE06": 12.0, "DD-r²SCAN": 13.0, "HISS": 16.0, "r²SCAN": 10.0}}, {"charge": 0, "net_spin_μB": 1, "structure_in_HSE06": "One N lies 0.55 Å from a 4-fold site of Si, with 3 Si at 1.86 Å. One Sn lies on a 4-fold site of Si, with 3 Si at 2.54 Å and 1 N at 2.84 Å. Those two atoms are 2.84 Å apart.", "relaxation_energy_eV": {"HSE06": 0.11, "DD-r²SCAN": 0.12, "HISS": 0.23, "r²SCAN": 0.07}, "phonon_energy_meV": {"HSE06": 18, "DD-r²SCAN": 18, "HISS": 19, "r²SCAN": 16}, "Huang_Rhys_factor": {"HSE06": 6.1, "DD-r²SCAN": 6.6, "HISS": 12.0, "r²SCAN": 4.4}}], "electron_capture": {"reaction": "N_Si–Sn_Si(+1) + e⁻ → N_Si–Sn_Si(0)", "centre": "attractive", "energy_released_eV": {"HSE06": 0.44, "DD-r²SCAN": 0.52, "HISS": 0.56, "r²SCAN": 0.35}, "barrier_on_the_curves_eV": {"HSE06": "not found, as the level stops moving", "DD-r²SCAN": "not found, as the level stops moving", "HISS": "not found, as the level stops moving", "r²SCAN": "not found, as the level stops moving"}, "Marcus's_barrier_eV": {"HISS": 0.04}, "emitted_light_eV": {"HSE06": 0.33, "DD-r²SCAN": 0.4, "HISS": 0.33, "r²SCAN": 0.27}, "its_width_at_0_K_eV": {"HSE06": 0.05, "DD-r²SCAN": 0.05, "HISS": 0.06, "r²SCAN": 0.05}, "absorbed_light_that_frees_the_carrier_eV": {"HSE06": 0.78, "DD-r²SCAN": 0.87, "HISS": 0.97, "r²SCAN": 0.63}, "no_cross_section": "The curves give none."}, "hole_capture": {"reaction": "N_Si–Sn_Si(0) + h⁺ → N_Si–Sn_Si(+1)", "centre": "neutral", "energy_released_eV": {"HSE06": 0.7, "DD-r²SCAN": 0.63, "HISS": 0.86, "r²SCAN": 0.43}, "barrier_rests_on_an_extended_curve_in": "r²SCAN", "barrier_on_the_curves_eV": {"HSE06": 0.13, "DD-r²SCAN": 0.09, "HISS": 0.67, "r²SCAN": 0.02}, "Marcus's_barrier_eV": {"HISS": 0.23}, "emitted_light_eV": {"HSE06": 0.37, "DD-r²SCAN": 0.28, "HISS": 0.45, "r²SCAN": 0.15}, "its_width_at_0_K_eV": {"HSE06": 0.2, "DD-r²SCAN": 0.19, "HISS": 0.17}, "absorbed_light_that_frees_the_carrier_eV": {"HSE06": 0.81, "DD-r²SCAN": 0.75, "HISS": 1.1, "r²SCAN": 0.5}, "direct_multiphonon_cross_section_at_300_K_cm²": {"HSE06": 7.4e-17, "DD-r²SCAN": 3.6e-16, "HISS": 8.1e-20, "r²SCAN": 1.4e-15}, "its_range_among_the_hybrids_in_decades": 3.6, "in_HSE06": {"coupling_eV_per_u½Å": 0.0071, "coupling_taken_at": "N_Si–Sn_Si(+1)", "Sommerfeld_factor_at_300_K": 1.0, "coefficient_at_300_K_cm³_per_s": 1.2e-09, "cross_section_cm²": {"150 K": 1.1e-17, "450 K": 1.9e-16}, "its_activation_energy_near_300_K_eV": 0.07}}, "agreement_between_methods": {"the_level_lies": {"in the gap's upper half": "HSE06, DD-r²SCAN, HISS and r²SCAN"}, "the_electron's_capture_is": {"inverted": "HSE06, DD-r²SCAN, HISS and r²SCAN"}, "the_hole's_capture_is": {"inverted": "HSE06, DD-r²SCAN, HISS and r²SCAN"}, "range_of_λ_among_the_hybrids_as_percent_of_its_mean": 39}, "atoms_in_HSE06": {"orbital_that_takes_the_carrier": "By Löwdin's projections at x = 0.5 and one k-point, which can make like atoms differ, it has 33% on Sn1 (mostly p) and 13% on N1 (mostly s), and 9% on the half of the atoms that is furthest from the defect.", "bonds_and_near_distances_that_change_most_Å_from_+1_to_0": ["N1–Sn1 2.394 → 2.838", "Si3–N1 1.950 → 1.861", "Si1–N1 1.949 → 1.861", "Si2–N1 1.950 → 1.862", "Si4–Sn1 2.572 → 2.542", "Si6–Sn1 2.572 → 2.542"], "columns": "atom | place at x = 0, in Å from the defect's middle | move to x = 1, in Å | moments at x = 0 and 1, in μB", "nearest_atoms": ["N1 | -0.69 0.69 0.69 | -0.19 0.19 0.19 | 0.00 0.11", "Sn1 | 0.69 -0.69 -0.69 | 0.07 -0.07 -0.07 | 0.00 0.35", "Si1 | -1.75 -0.55 1.75 | -0.03 0.07 0.03 | 0.00 0.03", "Si2 | 0.55 1.75 1.75 | -0.07 0.03 0.03 | 0.00 0.03", "Si3 | -1.75 1.75 -0.55 | -0.03 0.03 0.07 | 0.00 0.03", "Si4 | 2.23 0.69 -2.23 | 0.03 -0.05 -0.03 | 0.00 0.05", "Si5 | -0.69 -2.23 -2.23 | 0.05 -0.03 -0.03 | 0.00 0.05", "Si6 | 2.23 -2.23 0.69 | 0.03 -0.03 -0.05 | 0.00 0.05"]}, "curves_in_HSE06": {"columns": "x | Q in u½Å | the cell's energy in eV above its own minimum, of N_Si–Sn_Si(+1) | of N_Si–Sn_Si(0). Brackets mark a point that the curve leaves out, as one charge's electrons are changing their state there or before it, and a dash one that wasn't obtained.", "points": ["-1.43 | -3.36 | 2.694 | 2.794", "-1.18 | -2.76 | 1.481 | 1.601", "-0.88 | -2.07 | 0.667 | 0.805", "-0.58 | -1.35 | 0.231 | 0.378", "0.00 | 0.00 | 0.000 | 0.107", "0.25 | 0.59 | 0.028 | 0.069", "0.50 | 1.17 | 0.100 | 0.038", "0.75 | 1.76 | 0.205 | 0.012", "1.00 | 2.34 | 0.336 | 0.000", "1.92 | 4.51 | 0.977 | 0.213", "2.52 | 5.91 | 1.501 | 0.611", "3.26 | 7.64 | (2.336) | 1.400", "4.05 | 9.48 | – | 2.603"]}, "host_crystal": {"primitive_cell_Å": ["0.0000 2.7221 -2.7221", "-2.7221 -2.7221 0.0000", "0.0000 2.7221 2.7221"], "supercell_matrix": [[-3, -6, -3], [-3, 0, 3], [-3, 0, -3]], "nearest_image_Å": 16.3, "means_over_directions_in_HSE06": {"optical_permittivity": 11.22, "static_permittivity": 11.2}, "masses_of_one_band_and_valley_in_HSE06": {"electron": {"density_of_states": 0.32, "harmonic_mean": 0.26}, "hole": {"density_of_states": 0.57, "harmonic_mean": 0.22}}}, "notes_on_the_results": {"notes_with_values_in_HSE06_unless_they_name_another_method": ["In HSE06, DD-r²SCAN, HISS and r²SCAN the level stops moving along the line before it reaches the conduction band. An excited state, which an extended curve may follow, or other motions could still take it there, so this doesn't show that electrons are captured slowly.", "In HISS the carrier moves to other atoms on the way to the conduction band, and the curves follow it. Its first orbital might still reach the band."]}, "run_times": ["HSE06 relaxation and search for lower electronic states in our DFT code, 3 runs (216 atoms): 40 to 56 s each on one H100.", "HSE06 in our DFT code: both charges' relaxations, the points of both curves, and the searches for lower electronic states (216 atoms): 597 s on one H100.", "HSE06 relaxation of the perfect supercell, and band edges in the primitive cell, in our DFT code (216 atoms): 28 s on one H200.", "HSE06 electron–phonon couplings with the band edges in our DFT code (216 atoms): 575 s on one H100.", "DD-r²SCAN in our DFT code: both charges' relaxations, the points of both curves, and the searches for lower electronic states (216 atoms): 729 s on one H100.", "DD-r²SCAN relaxation of the perfect supercell, and band edges in the primitive cell, in our DFT code (216 atoms): 21 s on one H200.", "HISS in our DFT code: both charges' relaxations, the points of both curves, and the searches for lower electronic states (216 atoms): 556 s on one H100.", "HISS relaxation of the perfect supercell, and band edges in the primitive cell, in our DFT code (216 atoms): 29 s on one H200.", "r²SCAN in our DFT code: both charges' relaxations, the points of both curves, and the searches for lower electronic states (216 atoms): 3,996 s on 32 vCPUs (AMD EPYC 9755).", "r²SCAN relaxation of the perfect supercell, and band edges in the primitive cell, in our DFT code (216 atoms): 48 s on 32 vCPUs (AMD EPYC)."]}